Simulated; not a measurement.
{"step": "AlH2I* → AlHI* + H*", "face": "NiAl(100)", "about": "Part of a network of reactions for the thermal atomic layer deposition of NiAl on itself. The slab was cut from the crystal at rev-vdW-DF2's lattice (a = 2.881 Å), and is 8.6 Å thick, with its lowest 57% of atoms held and Al outermost. In rev-vdW-DF2 its surface energy is 26% above that of the lowest face that was tried, (110), at chemical potentials midway between those of the film's equilibria with its two neighbouring solids. In rev-vdW-DF2's tests of this slab with Cl, CO and an adatom, a finer k-mesh than the energies' moved an energy of adsorption by up to 0.02 eV (1.4%), a wider cell (where the site was the same) by 0.007 eV (0.4%), and more held layers by 0.03 eV (1.9%), where the percentages are of those energies' mean size.", "method": "Plane-wave PAW DFT in our DFT code. rev-vdW-DF2 made the structures and vibrations, from starts that learned potentials proposed, and r²SCAN+rVV10, optB88-vdW and RPBE are single points on those structures. optB88-vdW is close kin to rev-vdW-DF2, so their agreement shows little, and RPBE has no dispersion, so it binds large fragments too weakly. A star marks what is adsorbed. Each fragment is alone in its cell on a clean face, where a film that grows is crowded and rough. Energies are electronic, with no zero-point energy unless they say so. The slab is Al48Ni36, with its lowest 48 atoms held, in a cell of 1.00 nm² by 25 Å, with a dipole correction. Its k-mesh is 2×2 shifted for structures and 3×3 shifted for energies, which are extrapolated from a Gaussian smearing of 0.2 eV. Each energy had a search for lower electronic states. rev-vdW-DF2's also tested for a magnet, and the other methods have spin only where it found one. Wavenumbers are with the slab held still, so by the reduced mass the stretch of a bond to one of its atoms is too low, by up to about half where that atom is much the lighter. Reactants and products are each at their lowest found, and apart, from runs that aren't among those timed here. Free molecules and solids were relaxed in rev-vdW-DF2 too, in cells and meshes of their own, and each method has one cutoff for them and the slab. Atoms count as bonded within 1.22 times the sum of their covalent radii plus 0.1 Å, and hollows of different stacking aren't told apart.", "search": "The learned potential PET-MAD began 18 scans and 40 guesses with the bonds half made, and refined the lowest, which it also tried at 24 other places. Another learned potential climbed from 32 copies of the lowest tops. DFT tried 3 of the lowest paths, and a lower one may exist. Moves between sites and conformers are taken to be faster than the step. One calculator jumped between all these structures, which is the likely cause of any warning on its trajectory's energy.", "known_errors": ["Against 15 barriers of small molecules on Ru, Rh, Ir and NiAl, derived from measurements (three are those of functionals that match molecular beams, one of them RPBE), the mean absolute error was 0.41 eV (46% of the mean size) in rev-vdW-DF2, 0.50 (55%) in r²SCAN+rVV10, 0.35 (39%) in optB88-vdW and 0.16 (18%) in RPBE. On average rev-vdW-DF2 put the 7 from the gas 0.56 eV (77%) too low, the 5 splittings on the surface 0.29 eV (31%) too low and the 3 recombinations 0.28 eV (22%) too high. In rev-vdW-DF2, 29 differences between them of over 0.2 eV (0.87 on average) were 58% off, and 86% had the right sign. So rev-vdW-DF2 missed our pass mark (0.2 eV and 25%, with differences under 50% off and 85% right in sign). RPBE met it. Trends between faces are barely tested. No measured case had a halogen, a precursor or a large ligand, or was on Mo or a silicide.", "In all 26 whole reactions that were checked against tabulated enthalpies (of metal halides, carbonyls and RuO₄), all four methods put the way from the gaseous precursor to the film too far uphill, by a mean 1.6 to 1.9 eV a molecule (47% to 57% of the mean size). Their spread doesn't show this error, and how it's shared among the steps is unknown.", "A random 162 steps were searched again on PET-MAD alone, about three times as hard and from another seed. In rev-vdW-DF2 its top was over 0.1 eV lower (about 14% of a typical barrier) in 24, and that much higher in 11. Only 10 of the lower ones were converged saddles that lead to the products, and those were at most 0.5 eV lower.", "As a test of the program alone, VASP made r²SCAN+rVV10 single points on the same structures for 1099 steps of smaller fragments without spin. Its barriers differed from our DFT code's by a mean 0.004 eV (0.6% of their mean size), and by at most 0.03."], "outcome": "The top is a saddle that was converged on DFT's forces, with a negative curvature along its mode. DFT relaxations from its two sides gave the structures before and after it. Those could stop at 0.05 eV/Å, so either may be a shelf and no true minimum.", "top_above_the_reactants_eV": {"rev-vdW-DF2": 0.41, "r²SCAN+rVV10": 0.59, "optB88-vdW": 0.35, "RPBE": 0.33, "range": "0.26 eV, 62% of their mean size (0.24 eV without RPBE)"}, "top_above_the_free_molecule_eV": {"rev-vdW-DF2": -2.45, "r²SCAN+rVV10": -2.58, "optB88-vdW": -2.46, "RPBE": -1.77, "range": "0.81 eV, 35% of their mean size (0.13 eV without RPBE)", "signs": "agree"}, "reaction_energy_eV": {"rev-vdW-DF2": -0.07, "r²SCAN+rVV10": -0.05, "optB88-vdW": -0.13, "RPBE": -0.38, "range": "0.33 eV, 210% of their mean size (0.08 eV without RPBE)", "signs": "agree"}, "rates": {"about": "By transition-state theory, at kT/h over the highest in free energy of the top and the two sides, with no tunnelling, diffusion or count of equivalent paths. Where two fragments meet, a constant is per site, and is to be multiplied by both coverages. The adsorbate's atoms vibrate harmonically on a rigid slab, with imaginary modes and those under 50 cm⁻¹ raised to that, which understates the entropy of what is loosely bound.", "°C": [200, 300, 400], "forward": {"rev-vdW-DF2_zero_point_change_to_the_top_eV": -0.06, "rev-vdW-DF2_prefactor_over_the_top_at_300_°C_per_s": "1.6e+13", "log10_rate_constant_per_s": {"rev-vdW-DF2": [9.4, 10.2, 10.7], "r²SCAN+rVV10": [7.5, 8.6, 9.3], "optB88-vdW": [10.0, 10.7, 11.1], "RPBE": [10.2, 10.8, 11.2], "range": [2.7, 2.2, 1.9], "range_without_RPBE": [2.5, 2.1, 1.8]}}, "backward": {"rev-vdW-DF2_zero_point_change_to_the_top_eV": -0.04, "rev-vdW-DF2_prefactor_over_the_top_at_300_°C_per_s": "6.0e+12", "log10_rate_constant_per_s": {"rev-vdW-DF2": [8.0, 8.9, 9.5], "r²SCAN+rVV10": [6.4, 7.6, 8.4], "optB88-vdW": [8.0, 8.9, 9.5], "RPBE": [5.5, 6.9, 7.8], "range": [2.5, 2.0, 1.7], "range_without_RPBE": [1.6, 1.3, 1.1]}}, "from_the_gas": {"about": "Of an ideal gas that is trapped at every collision, and then either leaves or takes this step, on 15 sites a nm².", "collisions_per_site_and_s_at_10_Pa": [6500.0, 5900.0, 5400.0], "log10_chance_per_collision": {"rev-vdW-DF2": [0.0, 0.0, 0.0], "r²SCAN+rVV10": [0.0, 0.0, 0.0], "optB88-vdW": [0.0, 0.0, 0.0], "RPBE": [0.0, 0.0, 0.0], "range": [0.0, 0.0, 0.0], "range_without_RPBE": [0.0, 0.0, 0.0]}}}, "in_rev-vdW-DF2": {"apart": {"AlH2I*": "Al to 4 Al and 1 Ni; H to 1 Al (×2); I to 1 Al", "AlHI*": "Al to 4 Al; H to 1 Al", "H*": "H to 1 Al"}, "along_the_path": {"before": {"eV_against_the_top_on_the_structures_mesh": -0.31, "parting_Al1–H2_Å": 1.76, "bonded": "Al to 2 Al; H to 1 Al; I to 1 Al"}, "top": {"eV_against_the_top_on_the_structures_mesh": 0.0, "parting_Al1–H2_Å": 2.64, "bonded": "Al to 2 Al; H to 1 Al; I to 1 Al"}, "after": {"eV_against_the_top_on_the_structures_mesh": -0.05, "parting_Al1–H2_Å": 3.52, "bonded": "Al to 2 Al; H to 1 Al; I to 1 Al"}}, "at_the_top": {"bonds_to_the_slab_Å": {"Al1–Al(s)": [2.65, 2.67], "H2–Al(s)": [1.63], "I4–Al(s)": [2.69]}, "own_bonds_Å": {"Al1–H3": 1.6, "Al1–I4": 2.85}, "bader_charge_e": -1.19, "bader_charges_e": {"Al1": 0.94, "H2": -0.72, "H3": -0.69, "I4": -0.73}, "work_function_eV": {"clean": 4.22, "with_it": 4.65}, "largest_move_of_a_slab_atom_Å": 0.12, "wavenumbers_cm-1": "89i 41 57 98 160 228 310 353 494 529 1656 1830", "structure_Å": "Al1 0.00 0.00 2.23; H2 0.00 2.59 1.72; H3 -0.46 -0.17 3.75; I4 2.59 1.08 2.70; Al(s) -1.50 0.33 0.05; Al(s) 0.87 -1.27 0.07; Al(s) 0.07 2.75 0.10; Al(s) 2.52 1.14 0.01"}}, "notes": ["No barrier was sought between the gas and its adsorbed state."], "run_times": ["a search for a fragment's poses with the learned potential PET-MAD (88 atoms): 126 s on 16 vCPUs (AMD EPYC).", "a search for a step's saddles with the learned potential PET-MAD (88 atoms): 841 s on 16 vCPUs (AMD EPYC).", "rev-vdW-DF2 search for a saddle and its ends in our DFT code, with the learned potential PET-MAD choosing the steps (88 atoms): 1,329 s on 16 vCPUs (Intel Xeon).", "rev-vdW-DF2 relaxation of a slab in our DFT code (84 atoms): 53 s on 16 vCPUs (Intel Xeon).", "rev-vdW-DF2 single point on a slab in our DFT code, with a search for lower electronic states, 3 runs (84 to 88 atoms): 25 to 516 s each on 16 vCPUs (AMD EPYC, Intel Xeon).", "r²SCAN+rVV10 single point on a slab in our DFT code, with a search for lower electronic states, 2 runs (84 to 88 atoms): 214 to 317 s each on 16 vCPUs (Intel Xeon).", "optB88-vdW single point on a slab in our DFT code, with a search for lower electronic states, 2 runs (84 to 88 atoms): 37 to 119 s each on 16 vCPUs (AMD EPYC, Intel Xeon).", "RPBE single point on a slab in our DFT code, with a search for lower electronic states, 2 runs (84 to 88 atoms): 47 to 58 s each on 16 vCPUs (AMD EPYC, Intel Xeon).", "searches for saddles and their ends with a learned potential, and not DFT (88 atoms): 5 s on one shared H100.", "rev-vdW-DF2 force constants of an adsorbate by finite differences in our DFT code (88 atoms): 220 s on 16 vCPUs (AMD EPYC)."]}